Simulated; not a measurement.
{"formula": "Mg3SeS2", "space_group": "Immm", "property": "point defect", "of": {"defect": "interstitial S"}, "method": {"name": "r²SCAN supercell at one k-point, searched from several starting structures in PBEsol, corrected for its size, and set against HSE06's band edges", "program": "VASP 6.6.1, with our DFT code for the band edges and the permittivity, and pydefect 0.10.1 for the correction", "known_error": "This sort of defect wasn't checked systematically, but donors' levels deeper than 0.1 eV were 0.4 eV from measured ones on average, and anion vacancies' 0.6 eV; formation energies were 0.5 eV off for Schottky and Frenkel pairs, nearly all in halides, and a like calculation of neutral oxygen vacancies was 0.8 eV off."}, "notes": ["Charges from +2 to −2 were calculated, in a supercell of 54 atoms whose images lie 11.2 Å apart. There, at one mean-value k-point, away from Γ, VASP relaxed 16 defect structures with PBEsol, and then, with r²SCAN, the best at each charge that the defect held. A relaxation stops, often at its first step in the second functional, once it is predicted to gain under 4 meV more in the first or 8 meV in the second, and that gain is counted. One that runs out of steps may have up to 50 meV left. The size correction (after Kumagai and Oba) uses a static permittivity of 15.5 to 17.0 by axis.", "Aligned by the mean electrostatic potential, HSE06's valence-band top lies 0.37 eV below r²SCAN's, and its conduction-band bottom 0.08 eV below r²SCAN's, whose gap is 2.93 eV with the supercell's settings. Unless it is said below, a deep level stays put while those edges move, so its depth changes by that edge's shift.", "The remaining notes are on the crystal's structure and ground state.", "The gap in r²SCAN is typically 20 to 30% too narrow, by our tests."], "caution": "Some of these results are doubtful; see the notes after them.", "structure": {"cell": {"a": 3.74, "b": 5.302, "c": 11.236}, "sites": [["Mg", "2a", 0, 0, 0], ["Mg", "4i", 0, 0, 0.3254], ["Se", "2d", 0.5, 0, 0.5], ["S", "4j", 0.5, 0, 0.1665]], "relaxed_in": "r²SCAN", "starting_structure": "a calculated one from the Alexandria database"}, "values": {"host_band_gap_eV": 3.22, "stable_charges": [1, 0], "transition_levels": [{"charges": "+1/0", "above_valence_band_eV": 0.63, "below_conduction_band_eV": 2.6}], "formation_energy_with_fermi_level_at_valence_band_top_eV": {"+2": 1.83, "+1": 1.8, "0": 2.42, "-1": 6.52}, "formation_energy_with_fermi_level_in_mid_gap_eV": 2.42, "growth_for_these_energies": {"favours_the_defect": "most", "chemical_potentials_from_elements_at_0_K_eV": {"S": -0.44}, "in_equilibrium_with": ["the phases into which the crystal would decompose, in its place", "solid MgS from the Materials Project", "solid MgSe from the Materials Project", "solid MgSe₂ from the Materials Project"]}, "opposite_growth": {"chemical_potentials_from_elements_at_0_K_eV": {"S": -3.35}, "in_equilibrium_with": ["the phases into which the crystal would decompose, in its place", "elemental Mg", "solid MgS from the Materials Project"], "adds_to_formation_energy_eV": 2.91}, "unpaired_electrons": {"+1": 1, "0": 0}, "capture_of_a_carrier": {"charge_before": 1, "captures": "electron", "zero_phonon_line_eV": 2.6, "relaxation_energy_eV": 0.61, "mean_phonon_energy_meV": null, "huang_rhys_factor": null, "classical_barrier_to_nonradiative_capture_eV": null, "emission_peak_if_radiative_eV": 1.98, "emission_width_at_300_K_eV": 0.45}}, "ground_state": {"method": "r²SCAN", "program": "our DFT code", "energy_above_hull_meV_per_atom": 15, "magnetic_order": "none"}, "notes_on_the_results": {"notes": ["At a charge of 0, it has 1 S at 1.99 Å and 3 Mg at 2.39 to 2.43 Å, and one S atom has moved 1.0 Å away from it. At a charge of +1, with one unpaired electron and 61% of the atoms' spin on two S, it has 1 S at 2.03 Å and 2 Mg at 2.41 Å, and one S atom has moved 1.1 Å away from it.", "At a charge of +2 it or the atoms near it can rearrange, but the best such structure that was found misses being stable by 0.04 eV where it comes nearest: it has 2 Se at 2.30 to 2.45 Å, 2 Mg at 2.36 to 2.55 Å and 1 S at 2.36 Å, and one Mg atom has moved 0.8 Å away from it.", "These energies put the crystal 15 meV per atom above its competing phases of other formulas, which is within the functional's error, so it is taken as level with them, which narrows the chemical potentials' range or fixes them. From its element at 0 K, whatever else that would form, it costs 0.44 eV less.", "At a charge of +1 the defect can capture an electron from the conduction-band bottom, which frees 2.60 eV. The atoms then rearrange, by 36.8 amu^½ Å in mass-weighted distance, and give 0.61 eV to phonons, so the emission peaks at 1.98 eV. Of that relaxation, 0.26 eV is the correction for the cell's size, mostly for the ions' polarisation beyond it. The motion and its forces are only those within the cell. An atom moves by 1.5 Å or more, so that distance is too long if a like site lies nearer. By the forces that set off that motion, the phonons' mean energy is 35 meV, and so the Huang–Rhys factor is 18. That makes the band 0.34 eV wide at half its height in the cold, and 0.45 eV at 300 K. The two states' parabolas cross 1.6 eV up, which is the classical barrier to capture without light. Any error in HSE06's gap passes into these energies. One pair of parabolas doesn't describe so long a move, so the phonons' energy, the Huang–Rhys factor and the barrier can't be trusted. In our tests in GaN, this method's emission peaks were 0.15 to 0.9 eV too low.", "With the Fermi level at the valence-band top, the formation energy is 10.05 eV at a charge of −2. By these runs that charge is never stable, and in a larger cell the defect may not keep it.", "Each charge's spin was chosen at a k-point that splits degenerate levels, and in PBEsol unless another came close there, so a higher one may be the true one. Only its likeliest places were calculated, so a lower one may have been missed. Only the nearest neighbours are listed, so longer bonds may be left out. HSE06 often makes so wide a gap too narrow, by a few tenths of an eV or, in the widest, by over 2 eV, so levels may lie further from one edge or both than is given, and one just inside the true gap may be missed. The edges' error also passes into the formation energies of charged states, and of those with a shallow or localised carrier."]}, "run_times": {"this_property": ["Our DFT code, r²SCAN single point (6 atoms, 72 k-points): 7 s on 4 vCPUs (AMD EPYC).", "Our DFT code, HSE06 single point with band energies (6 atoms, 72 k-points, bands at 1 k-point): 22 s on 16 vCPUs (AMD EPYC).", "Our DFT code, r²SCAN single point with band energies (6 atoms, 243 k-points, bands at 4 k-points): 10 s on 4 vCPUs (AMD EPYC).", "Our DFT code, r²SCAN DFPT Γ-point phonons, permittivity and Born charges with their ground state (6 atoms, 135 k-points, further k-points of its own for the field's response): 13 s on 16 vCPUs (AMD EPYC).", "pydefect, finite-size charge corrections, 16 runs: 2 s each on 4 vCPUs (Intel Xeon), summing to 32 s.", "Its runs, timed or not, include those on the perfect crystal, and any on an element, but not those behind its hull of competing phases."]}}